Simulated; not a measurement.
{"material": "amorphous As₄₂Se₃₅Te₂₃", "family": "infrared chalcogenide glasses", "design": {"base": "As", "second": "Se", "second_percent": 35, "third": "Te", "third_percent": 23, "fourth": null, "fourth_percent": 0}, "nominal_atomic_percent": {"As": 42.0, "Se": 35.0, "Te": 23.0}, "method": "One cell of this glass, which learned potentials quenched from the melt and DFT then relaxed. One cell's values scatter about the glass's. The melts were cooled under a load, which was chosen to bring six trial glasses near their measured densities. So fast a quench leaves more disorder than a real glass has, and the composition may really crystallise or unmix. VASP then calculated the cells in r²SCAN+rVV10 at one k-point, without spin. A cell counts as relaxed if no force is over 0.15 eV/Å. A learned potential proposes how the ions follow a strain or a field, and directions in which it slides are pinned. That can leave one cell's modulus a fifth too high. The moduli are Voigt's averages, an upper bound. Neighbours are counted within 0.4 Å of the sum of their covalent radii but not across four-membered rings, and their means are over the atoms. The mean bond length averages each kind of bond's median. The formation energy is from the elements' crystals and molecules, whose runs had their own cutoff and k-meshes, with no correction. The electrons' responses are plain r²SCAN's. The spectrum is of independent electrons on a finer mesh, with the empty bands raised by HSE06's shift. Tauc's line is fitted where α is 100,000 to 400,000 per cm. The index is at 1550 nm, from that spectrum alone. The index leaves out the defects' absorption, below the Tauc gap or under 0.25 eV in r²SCAN. A nearly gapless cell's index can be a fifth from the others'.", "check_against_measurements": {"summary": "Against measurements on chalcogenide films and glasses, this method's mean error, and its root-mean-square error in a change, were: density 3% low and 4% (32 cases, and 1 with no value); Young's modulus 14% low and 20% (32 cases); index 7% high and 11% (18 cases); dielectric constant κ 4% high and 24% (8 cases, and 2 with no value); Tauc gap 22% low and 29% (27 cases). Over amorphous materials of all sorts, they were 1% high and 2% for 50 bond lengths, and 1% high and 13% for 53 coordination numbers. Between like materials the Tauc gap did no better than predicting no change. There were too few cases to judge dielectric constant κ. No formation energy or thermal conductivity was compared.", "properties": {"density": {"bar": "met", "least_change_taken_as_resolved": "10%"}, "Young's modulus": {"bar": "missed, with an error in a change of 20%, against a bar of 13% and 44% for predicting no change", "least_change_taken_as_resolved": "22%"}, "refractive index": {"bar": "missed, with an error in a change of 11%, against a bar of 3.5% and 22% for predicting no change", "least_change_taken_as_resolved": "13%"}, "mean bond length": {"bar": "missed, with an error in a change of 2.7% among films, against a bar of 2% and 22% for predicting no change", "least_change_taken_as_resolved": "4%"}, "mean coordination number": {"bar": "missed, with an error in a change of 13% (15% among films), against a bar of 10% and 69% for predicting no change", "least_change_taken_as_resolved": "17%"}}, "failed": {"Tauc gap, between like materials": "an error in a change of 29%, against a bar of 9% and 24% for predicting no change"}}, "atoms_in_the_cell": {"As": 42, "Se": 35, "Te": 23}, "density_g_per_cm3": 4.868, "youngs_modulus_gpa": 18.493, "mean_coordination": 2.42, "mean_bond_length_angstrom": 2.518, "formation_energy_ev_per_atom": 0.029, "bulk_modulus_gpa": 14.981, "shear_modulus_gpa": 7.144, "failures": [], "structure_from_the_learned_potential": {"cubic_cell_side_angstrom": 14.526, "positions_angstrom": {"As": [[0.961, 11.648, 11.869], [9.791, 12.935, 3.001], [8.063, 1.175, 0.745], [14.07, 10.495, 0.156], [2.486, 0.268, 3.649], [11.873, 6.616, 7.313], [7.856, 11.99, 12.616], [11.643, 6.615, 11.769], [8.831, 1.454, 4.194], [13.368, 12.064, 6.679], [9.545, 9.021, 2.88], [5.38, 1.946, 13.123], [3.552, 1.707, 1.874], [12.162, 7.41, 0.818], [5.152, 4.771, 1.416], [5.001, 14.36, 8.319], [5.176, 8.873, 8.162], [8.648, 2.581, 11.967], [9.846, 13.372, 9.491], [10.815, 14.44, 6.32], [2.987, 5.983, 10.403], [0.07, 11.817, 3.258], [10.065, 9.016, 13.645], [8.564, 7.911, 8.119], [12.529, 2.968, 6.27], [7.36, 3.214, 14.037], [1.101, 9.69, 8.443], [13.068, 5.226, 1.675], [6.108, 8.247, 1.948], [14.204, 5.191, 9.093], [1.356, 4.615, 14.417], [2.731, 1.505, 10.42], [4.006, 6.944, 1.644], [6.295, 5.563, 9.447], [1.781, 3.419, 5.366], [12.145, 4.598, 10.393], [8.241, 7.335, 13.745], [2.084, 9.497, 5.184], [9.037, 10.391, 0.877], [7.647, 2.468, 7.697], [1.474, 13.917, 12.697], [7.244, 5.064, 2.768]], "Se": [[6.424, 0.738, 6.569], [10.55, 2.747, 3.03], [1.169, 4.422, 10.833], [14.496, 11.785, 8.801], [4.121, 4.826, 8.641], [9.631, 0.411, 12.603], [0.88, 5.696, 2.014], [7.198, 6.083, 7.281], [5.867, 7.844, 10.206], [8.585, 3.366, 5.643], [1.855, 10.721, 13.933], [6.315, 14.468, 14.117], [10.652, 4.882, 8.541], [1.268, 9.654, 2.933], [1.436, 13.378, 1.985], [2.987, 1.164, 8.042], [11.809, 13.541, 4.185], [10.805, 12.008, 1.016], [10.116, 7.898, 6.264], [3.765, 3.683, 3.252], [14.072, 8.166, 14.099], [0.85, 12.562, 5.4], [9.084, 10.111, 11.726], [6.872, 1.681, 2.793], [9.18, 10.947, 4.261], [12.339, 5.2, 5.342], [13.504, 4.487, 13.921], [9.747, 12.457, 7.238], [6.505, 1.986, 10.976], [13.226, 11.691, 12.735], [0.515, 0.616, 10.843], [12.91, 14.347, 7.487], [6.712, 7.085, 3.942], [14.193, 2.994, 8.041], [7.279, 9.742, 7.246]], "Te": [[12.187, 8.804, 3.034], [5.299, 12.16, 1.357], [4.729, 13.575, 4.238], [11.605, 1.909, 13.402], [11.852, 1.121, 1.505], [1.294, 2.06, 0.569], [11.945, 8.659, 10.114], [3.857, 13.844, 11.559], [14.225, 8.91, 6.327], [14.234, 2.322, 4.305], [9.084, 6.121, 11.565], [7.403, 12.516, 10.043], [0.14, 8.35, 10.517], [4.237, 10.864, 9.6], [5.165, 10.192, 3.372], [5.614, 10.76, 13.384], [3.594, 7.459, 13.618], [4.541, 5.153, 12.389], [4.276, 12.233, 6.926], [9.246, 5.791, 1.12], [0.858, 5.825, 5.38], [3.335, 7.16, 5.252], [9.803, 1.447, 8.918]]}}, "structure_relaxed_by_dft": {"cubic_cell_side_angstrom": 14.451, "positions_angstrom": {"As": [[0.823, 11.598, 11.718], [9.761, 12.923, 3.04], [8.105, 0.886, 0.673], [14.119, 10.392, 0.193], [2.562, 0.285, 3.52], [11.796, 6.626, 7.236], [7.82, 11.946, 12.562], [11.603, 6.646, 11.719], [8.723, 1.418, 4.209], [13.283, 11.955, 6.665], [9.41, 9.019, 2.775], [5.545, 2.026, 12.977], [3.624, 1.621, 1.622], [12.083, 7.38, 0.819], [5.236, 4.879, 1.082], [4.811, 14.365, 8.24], [5.063, 8.781, 8.19], [8.842, 2.488, 11.855], [9.615, 13.318, 9.383], [10.699, 14.392, 6.298], [2.989, 5.916, 10.25], [0.077, 11.79, 3.226], [10.072, 9.094, 13.521], [8.508, 8.018, 8.113], [12.356, 3.133, 6.193], [7.608, 3.035, 14.001], [1.18, 9.6, 8.356], [12.788, 5.118, 1.666], [6.204, 8.27, 1.939], [14.026, 5.264, 9.124], [1.432, 4.687, 0.378], [2.538, 1.579, 10.361], [4.066, 7.033, 1.505], [6.363, 5.511, 9.559], [1.956, 3.141, 5.018], [12.004, 4.589, 10.369], [8.203, 7.437, 13.656], [2.088, 9.306, 5.079], [8.991, 10.504, 0.803], [7.46, 2.543, 7.675], [1.261, 13.852, 12.662], [7.241, 4.995, 2.628]], "Se": [[6.167, 0.883, 6.469], [10.477, 2.761, 3.147], [1.133, 4.423, 10.761], [0.028, 11.706, 8.756], [4.262, 4.636, 8.673], [9.839, 0.33, 12.511], [0.53, 5.465, 2.515], [7.265, 6.056, 7.387], [5.863, 7.811, 10.233], [8.3, 3.389, 5.565], [1.905, 10.754, 13.742], [6.256, 14.326, 13.897], [10.519, 4.919, 8.494], [1.16, 9.569, 2.886], [1.576, 13.203, 1.932], [2.704, 1.096, 7.969], [11.792, 13.426, 4.265], [10.791, 12.074, 1.034], [10.031, 7.945, 6.23], [3.81, 3.771, 2.768], [14.106, 8.041, 14.106], [0.865, 12.434, 5.396], [9.113, 10.166, 11.566], [6.871, 1.597, 2.662], [9.06, 10.911, 4.205], [12.333, 5.3, 5.17], [13.623, 4.562, 13.869], [9.442, 12.47, 7.115], [6.707, 1.938, 10.849], [13.062, 11.467, 12.744], [0.318, 0.805, 10.906], [12.758, 14.168, 7.566], [6.653, 6.935, 3.889], [14.021, 3.11, 7.986], [7.086, 9.721, 7.158]], "Te": [[12.043, 8.829, 2.989], [5.33, 12.086, 1.283], [4.729, 13.486, 4.257], [11.721, 1.872, 13.427], [11.866, 1.2, 1.636], [1.302, 2.073, 0.443], [11.934, 8.602, 9.962], [3.666, 13.861, 11.545], [14.249, 8.65, 6.296], [14.222, 1.887, 4.713], [9.05, 6.174, 11.504], [7.189, 12.52, 10.033], [0.208, 8.342, 10.458], [4.101, 10.795, 9.614], [5.164, 10.177, 3.38], [5.693, 10.562, 13.381], [3.554, 7.592, 13.405], [4.291, 5.09, 12.413], [4.223, 12.156, 6.913], [9.229, 5.923, 1.104], [1.402, 5.322, 6.236], [3.336, 6.947, 5.014], [9.652, 1.49, 8.809]]}}, "run_times": ["melt and quench on a learned NEP in LAMMPS, and an anneal on PET-MAD-S 1.6, 6 runs (100 atoms): 1,025 to 1,123 s each on 4 vCPUs (AMD EPYC).", "r²SCAN+rVV10 relaxation in VASP, 6 runs (100 atoms): 778 to 1,362 s each on 16 vCPUs (AMD EPYC, Intel Xeon).", "r²SCAN response to a field in VASP, 4 runs (100 atoms): 1,414 to 2,799 s each on 16 vCPUs (AMD EPYC, Intel Xeon).", "r²SCAN+rVV10 force constants in VASP, 4 runs (100 atoms): 413 to 706 s each on 16 vCPUs (AMD EPYC, Intel Xeon).", "r²SCAN+rVV10 elastic constants in VASP, 6 runs (100 atoms): 621 to 1,437 s each on 16 vCPUs (AMD EPYC, Intel Xeon).", "HSE06 levels in VASP, 4 runs (100 atoms): 167 to 262 s each on 16 vCPUs (AMD EPYC, Intel Xeon).", "r²SCAN optical spectrum in VASP, 4 runs (100 atoms): 364 to 536 s each on 16 vCPUs (Intel Xeon)."]}